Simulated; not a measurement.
{"formula": "ZnAu2(SO4)4", "space_group": "Fdd2", "property": "orbital make-up of the electronic states", "method": {"name": "r²SCAN, with Löwdin's projections of the states", "program": "our DFT code", "known_error": "In our tests on 61 crystals, our DFT code and VASP agreed within 0.05 eV on a centre and 1 point on a share nine times in ten, but another choice of orbitals often changes a share by 10 to 60% of itself, and typically moves a centre by 0.1 eV, or by 0.3 for an early metal's d and 0.7 for a metal's p."}, "notes": ["Our DFT code projects the states on free atoms' orbitals, made orthogonal by Löwdin's method, and our own script averages over energy, so counts and shares are approximate.", "A shell's centre is the mean energy of the middle 80% of its filled states, over all its element's atoms, and its marks are the means around their 10% and 90% points. Its count includes its share of the bonds, so a formally empty shell has one too.", "What a shell has below the lowest energy that is counted, as in the 2s bands of N, O and F, is left out, so its count can be short.", "In our tests against measurement (in arXiv:1505.05245 and arXiv:2007.11150), r²SCAN put the d states of Zn and Cd 1.6 to 3.2 eV too high.", "Energies are from the valence-band top, and states are counted down to −12 eV, or −17 for Zn 3d. A shell may have gaps between its marks, so its centre is a mean and needn't be a level. Weight in a distant band can pull a mark far out, and the centre too.", "The shares of the highest filled and the lowest empty state are means over any states that are degenerate with them. Those within 0.3 eV can differ, since a flatter band nearby can outweigh that state.", "The rest of the states lies in shells that aren't named, such as most elements' outer s, or in no orbital, as between the atoms. Most metals' empty p shells aren't projected on, so their neighbours' counts and shares take in part of that weight.", "These states are calculated without spin–orbit coupling, which would split Au 5d.", "The remaining notes are on the crystal's structure and ground state.", "The gap of an oxide of Zn, Cd, In or tetravalent Sn in r²SCAN is often half the real one."], "values": {"filled_shells": {"Zn 3d": {"electrons_per_atom": 10.0, "centre_eV": -3.95, "lower_mark_eV": -5.6, "upper_mark_eV": -2.3}, "Au 5d": {"electrons_per_atom": 8.9, "centre_eV": -3.33, "lower_mark_eV": -6.8, "upper_mark_eV": -1.3}, "S 3p": {"electrons_per_atom": 1.2, "centre_eV": -6.27, "lower_mark_eV": -8.2, "upper_mark_eV": -2.9}, "O 2p": {"electrons_per_atom": 4.8, "centre_eV": -3.2, "lower_mark_eV": -7.7, "upper_mark_eV": -0.5}}, "shares_within_0.3_eV_of_the_valence_band_top_percent": {"O 2p": 88, "Au 5d": 11, "the rest": 1}, "shares_within_0.3_eV_of_the_conduction_band_bottom_percent": {"O 2p": 51, "Au 5d": 40, "S 3p": 1, "the rest": 7}, "shares_of_the_highest_filled_state_percent": {"O 2p": 79, "Au 5d": 20, "the rest": 1}, "shares_of_the_lowest_empty_state_percent": {"O 2p": 49, "Au 5d": 40, "S 3p": 2, "the rest": 8}}, "structure": {"cell": {"a": 14.505, "b": 16.762, "c": 10.356}, "sites": [["Zn", "8a", 0, 0, -0.002], ["Au", "16b", 0.0928, 0.1229, 0.5503], ["S", "16b", 0.0554, 0.1277, 0.2598], ["S", "16b", 0.1145, 0.3794, 0.0952], ["O", "16b", 0.0305, 0.3252, 0.0723], ["O", "16b", 0.0319, 0.3234, 0.7772], ["O", "16b", 0.0508, 0.0746, 0.1503], ["O", "16b", 0.0592, 0.075, 0.8675], ["O", "16b", 0.0649, 0.0736, 0.3773], ["O", "16b", 0.0975, 0.44, 0.189], ["O", "16b", 0.1204, 0.1744, 0.7183], ["O", "16b", 0.1213, 0.4359, 0.5063]], "relaxed_in": "r²SCAN", "starting_structure": "a guess, made by putting other elements into another crystal's structure, and relaxing or resizing it with learned potentials"}, "ground_state": {"method": "r²SCAN", "program": "our DFT code", "energy_above_hull_meV_per_atom": 0, "magnetic_order": "none"}, "run_times": {"this_property": ["Our DFT code, r²SCAN single point with density of states (46 atoms, 4×4×4 k-mesh, 8×8×8 k-mesh for the density of states): 3.7 min on 16 vCPUs (AMD EPYC)."]}}